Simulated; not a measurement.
{"formula": "La4IrSn", "space_group": "C2/c", "property": "optical response and colour of a metal", "method": {"name": "r²SCAN", "program": "dft", "known_error": "In our tests on 21 metals, its reflectance near 633 nm missed the measured one by 4 percentage points in the median, but by 19 to 28 in copper, TiN and AuAl₂, and in an earlier test by 38 in VN."}, "notes": ["The spectrum is that of independent particles, without local fields or spin–orbit coupling. The free electrons' damping isn't calculated, but taken as 0.1 eV. The transitions between bands are smeared by 0.1 eV, and their lifetimes, which would smooth peaks and dips, are left out.", "A reflectance is a flat surface's at normal incidence, and the colour is that of its mirror reflection in daylight. They and ε are means over polarisations. The film is free-standing and has that mean ε, and the sunlight is AM1.5G. The sphere is far smaller than the wavelength, and a value for a range is a mean over photon energy.", "r²SCAN misplaces the f levels of La, so the transitions from or to them are unreliable.", "The lowest plasmon is taken as the first energy at which ε₁ rises through zero with an ε₂ under 2, or under 5 if that zero is sharp. The strongest peak of energy loss can lie far higher. Over 8 eV ε₁ often grazes zero, so the plasmon can be many eV wide, and another zero could have counted. Its energy hasn't been tested against measurement."], "values": {"unscreened_plasma_energy_of_free_electrons_eV": 2.03, "least_unscreened_plasma_energy_over_polarisations_eV": 1.36, "polarisation_of_plasmon_and_onset": "in the direction in which the crystal conducts best", "lowest_plasmon_eV": 12.17, "interband_onset_eV": null, "reflectance_percent": {"450 nm": 47, "550 nm": 52, "633 nm": 55, "650 nm": 55}, "permittivity_at_633_nm": {"ε1": 0.1, "ε2": 21}, "interband_ε2": {"0.5 eV": 56, "0.75 eV": 47, "1 eV": 35, "1.25 eV": 28, "1.5 eV": 22, "2 eV": 21, "3 eV": 13, "5 eV": 7.6}, "colour_CIELAB": {"L*": 78, "a*": 0, "b*": 5, "C*": 5}, "sunlight_absorbed_by_an_opaque_piece_percent": 45, "daylight_through_a_10_nm_film_percent": 25, "width_of_hyperbolic_range_eV": 0.0, "absorption_of_a_small_sphere_in_water_um2_per_um3": {"400 to 700 nm": 16, "700 to 1350 nm": 5.3}, "mean_interband_ε2_from_800_to_2500_nm": 36}, "structure": {"cell": {"a": 16.223, "b": 5.96, "c": 8.246, "beta": 105.62}, "sites": [["La", "8f", 0.0774, 0.1509, 0.9373], ["La", "8f", 0.1795, 0.3703, 0.638], ["Ir", "4c", 0.25, 0.25, 0], ["Sn", "4e", 0, 0.353, 0.25]], "relaxed_in": "r²SCAN", "starting_structure": "a calculated one from the Alexandria database"}, "ground_state": {"method": "r²SCAN", "program": "dft", "energy_above_hull_meV_per_atom": 95, "magnetic_order": "none"}, "notes_on_the_results": {"notes": ["The free electrons' plasma energy is 2.03 eV (2.7 along a, 1.8 along b and 1.4 perpendicular to the ab plane). The plasmon is given for light polarised in the direction in which the crystal conducts best. That polarisation's ε₁ first rises through zero at 2.77 eV, but with an ε₂ of 12 that is too damped to count as a plasmon. The lowest zero that is sharp, or has little loss, is the plasmon at 12.17 eV.", "For light polarised in the direction in which the crystal conducts best, the ε₂ of the transitions between bands is already over 1 at 0.3 eV, the lowest energy that is looked at, so no onset is given. A clear window, in which it stays under 1 just above the plasmon, is looked for only where the plasmon lies under 5 eV.", "At 633 nm, by axis, ε is −3.2 + 20i at 19° from a, 0.49 + 22i along b and 3.0 + 22i at 35° from c. Depending on the polarisation, the reflectance runs from 53 to 57%, a contrast of 4 points.", "The absorption of a small sphere of it in water has no strong, clear peak between 0.5 and 5 eV, but rises to 70 μm² per μm³ by 5 eV. The sphere's plasmon needs ε₁ near −3.5 and a small ε₂.", "From 0.3 eV, the lowest energy that is looked at, to 2.32 eV, ε₁ is negative for one polarisation and positive for another, and that is the widest of several such stretches. But to count as hyperbolic it has to be larger in size than ε₂ in both, and no such range is 0.05 eV wide. Within that stretch it comes nearest at 0.33 eV, where ε is −32 + 106i at 4° from a and 17 + 57i nearly perpendicular to the ab plane."]}, "run_times": {"this_property": ["r²SCAN single point with independent-particle optics (12 atoms, 200 k-points, 100-point k-mesh for the optics, 285 bands, k·p interpolation between the k-points): 2.0 min on 16 vCPUs (Intel Xeon)."]}}